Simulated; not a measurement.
{"material": "amorphous SiO₂/largely crystalline HfO₂ with an oxide layer of 75% Li and 25% Th", "family": "dipole layers between amorphous silica and largely crystalline hafnia", "design": {"dopant": "Th", "codopant": "Li", "share": 75}, "added_cations_1e14_per_cm2": {"Li": 5.44, "Th": 1.81}, "method": "Learned potentials made this structure. NEP89 quenched the two films, and PET-MAD relaxed them, and then, with every mass set to 25 u, melted the middle of the stack at 5000 K, held it at 3200 K for 4.5 ps, cooled it to 1400 K in 9 ps and then to 100 K, and relaxed it. r²SCAN at 500 eV (PAW, Γ point, dipole correction) then relaxed it for up to 12 steps, towards 0.12 eV/Å. Atoms tagged 0 stayed where the potentials put them, and those tagged 2 moved as one body. The undoped stacks' and crystalline oxides' values were calculated beforehand in the DFT code, with the same PAW files. A threshold shift is the vacuum step of a blank, which is the same stack with a layer of HfO₂, less this stack's.", "check_against_measurements": "This method missed its check: for six elements, differences between mean shifts were 0.32 V off, where 0.25 was allowed and predicting no change gives 0.44. That supports a large change's direction, and not its size. The other quantities are unchecked. No measured shift was compared for Li. No measured shift was compared for Th.", "limits": "There is no silicon channel, gate metal or fixed charge, and the layer was put at the interface by hand. The potentials have no explicit long-range electrostatics. PET-MAD's energies favour large dipoles more than r²SCAN's do, so it probably exaggerates differences between layers. The slab's free faces can set its gap. The melt's height is fixed by an assumed volume for each oxide, which the added thickness mostly repeats.", "note": "This is one small glass. Its step scatters from glass to glass by 0.6 to 1.2 V, depending on the layer, so only the mean of many is a prediction. A state's shares are as the DFT code divides it among the atoms, and another division would give other shares.", "zero_of_the_shifts": "The blank only adds HfO₂ to HfO₂, which should shift nothing, yet its vacuum step lies 0.26 ± 0.05 V from that of the stack with no layer, for an unknown cause. So the zero of these shifts is unsure by about that much, and those from the blank were mostly more negative than the measured ones.", "threshold_shift_of_all_cells_V": {"mean": -0.895, "standard_error": 0.072, "cells": 128, "mean_from_the_stack_with_no_layer": -0.631}, "r2SCAN": {"vacuum_step_hafnia_less_silica_eV": -0.844, "slab_gap_eV": 4.501, "highest_filled_state_shares": {"O": 0.95, "Si": 0.0, "Hf": 0.05, "Li": 0.0, "Th": 0.0}, "lowest_empty_state_shares": {"O": 0.47, "Si": 0.01, "Hf": 0.4, "Li": 0.03, "Th": 0.09}, "threshold_shift_V": -0.986, "largest_force_left_eV_per_angstrom": 0.083, "dopants": {"Li": {"effective_coordination_number": 3.18, "oxygen_bond_angstrom": 1.987, "share_of_its_oxygens_on_Si": 0.53, "share_of_its_oxygens_on_Hf": 0.47}, "Th": {"effective_coordination_number": 5.53, "oxygen_bond_angstrom": 2.353, "share_of_its_oxygens_on_Si": 0.62, "share_of_its_oxygens_on_Hf": 0.62}}, "Si_O_Si_bridges": 41, "oxygens_on_one_Si": 15, "O_O_bonds": 0}, "structure_from_the_learned_potentials": {"cell_angstrom": [10.5, 10.5, 28.0], "elements": "O O Si O O Si O O O O Si Si O Si O O Si Si Si O Si O O O Si Si O O O O Si Si O O O O Si O O O O O Si O Si Si O Si O O O O Si O O O O O O O O Si O Si Si Si O O Si O O O O O Hf O O O O O O Hf Hf Hf Hf O Hf Hf O O O O O O O Hf O Hf O O O O O O Hf O Hf Hf O O Hf O Hf O O O O O Hf Hf Hf O O Hf O O O Hf O O O Hf Hf O O Hf O O O O Hf Hf O O O Li Li Th O Li O O Li Th Li O Li O O", "tags": "100111001101111001110010100101000110100000010100001100010110011111110101211221212111122111112222212112211222112221221111111122221112212212112222111111111111111", "positions_angstrom": [[10.274, 7.245, 9.87], [4.109, 6.675, 7.446], [1.584, 4.051, 7.969], [9.571, 9.65, 11.984], [9.379, 6.844, 12.405], [1.479, 4.284, 11.143], [2.352, 7.379, 5.692], [8.678, 5.124, 7.586], [4.74, 2.034, 10.024], [8.772, 3.449, 9.657], [1.629, 8.667, 6.413], [9.415, 6.258, 10.914], [2.881, 10.002, 12.652], [0.782, 8.458, 9.451], [4.992, 2.22, 12.664], [1.655, 8.47, 8.039], [7.398, 9.168, 8.502], [2.872, 9.78, 11.089], [9.248, 10.312, 10.572], [5.307, 6.76, 11.089], [3.836, 0.393, 6.271], [2.869, 3.189, 7.501], [1.21, 7.885, 13.57], [0.127, 3.354, 7.805], [1.726, 6.326, 13.751], [7.943, 5.652, 6.222], [7.91, 9.407, 5.402], [10.418, 9.838, 9.526], [6.96, 10.434, 7.582], [3.805, 2.632, 15.023], [5.672, 6.67, 7.865], [6.789, 10.482, 5.961], [5.194, 10.15, 5.721], [2.463, 0.683, 10.256], [5.966, 4.246, 13.976], [5.534, 3.272, 6.627], [9.463, 0.692, 15.186], [0.074, 8.82, 5.925], [6.182, 8.06, 8.561], [6.534, 6.389, 6.534], [7.602, 4.289, 5.35], [2.514, 9.981, 6.019], [3.943, 3.288, 6.271], [4.369, 9.823, 10.276], [9.007, 8.393, 6.128], [5.138, 2.857, 14.175], [3.984, 0.674, 7.876], [2.973, 6.073, 6.44], [8.116, 2.613, 7.252], [3.692, 1.853, 5.517], [0.661, 2.842, 11.441], [1.838, 4.462, 9.541], [9.042, 3.619, 8.1], [3.614, 4.779, 5.617], [7.008, 1.477, 5.316], [7.843, 5.992, 10.512], [8.846, 6.849, 5.575], [1.832, 5.524, 12.283], [8.677, 3.399, 12.409], [8.65, 8.45, 7.726], [5.913, 5.393, 8.834], [3.943, 0.758, 9.48], [9.185, 1.37, 10.786], [9.503, 2.986, 11.064], [4.623, 3.057, 11.307], [6.234, 5.607, 10.45], [2.006, 8.496, 10.582], [5.746, 4.191, 11.089], [7.038, 2.917, 6.086], [7.808, 9.647, 9.987], [1.665, 5.462, 7.191], [3.07, 3.517, 11.508], [0.4, 5.937, 22.677], [0.723, 5.754, 14.9], [2.657, 4.201, 18.539], [8.04, 7.678, 20.668], [5.32, 0.683, 20.863], [6.118, 6.536, 15.594], [8.085, 2.427, 22.623], [3.883, 9.502, 19.101], [0.395, 2.437, 22.682], [4.715, 2.14, 16.854], [2.717, 7.818, 18.498], [0.118, 5.776, 16.86], [9.744, 8.464, 13.465], [0.393, 9.44, 22.683], [6.792, 4.178, 22.25], [8.166, 7.478, 18.573], [9.47, 7.577, 16.943], [3.889, 2.368, 18.859], [6.888, 8.913, 17.58], [0.893, 0.746, 17.233], [8.04, 4.176, 20.665], [8.084, 9.424, 22.629], [5.319, 4.183, 20.86], [1.542, 7.688, 22.254], [0.07, 0.685, 20.866], [2.452, 0.672, 18.621], [2.79, 7.694, 20.667], [9.408, 5.964, 19.005], [10.136, 2.176, 15.392], [8.04, 0.675, 20.67], [5.319, 7.686, 20.862], [6.81, 6.027, 18.348], [5.167, 6.01, 17.318], [0.068, 7.688, 20.867], [4.204, 2.434, 21.149], [6.791, 7.679, 22.253], [9.039, 2.238, 18.803], [1.561, 6.096, 18.289], [1.54, 0.688, 22.257], [8.089, 5.922, 22.623], [9.456, 2.432, 21.152], [5.081, 9.329, 14.772], [5.643, 2.431, 22.677], [2.836, 9.439, 22.628], [3.276, 6.685, 14.163], [8.884, 0.286, 16.705], [6.573, 8.436, 15.632], [0.06, 9.375, 17.27], [0.022, 2.611, 17.394], [4.29, 4.211, 17.159], [1.348, 4.046, 16.971], [7.918, 0.58, 18.501], [2.791, 4.186, 20.664], [2.841, 5.938, 22.618], [2.838, 2.441, 22.626], [9.458, 5.932, 21.151], [8.08, 8.527, 14.468], [9.233, 4.291, 16.703], [3.955, 5.999, 19.037], [9.454, 9.435, 21.155], [6.789, 0.678, 22.254], [9.155, 9.403, 18.967], [5.647, 5.932, 22.674], [4.208, 5.935, 21.146], [4.158, 7.748, 17.018], [0.07, 4.183, 20.866], [6.217, 2.212, 15.312], [1.346, 9.353, 18.848], [1.545, 4.186, 22.252], [4.203, 9.435, 21.153], [5.642, 9.431, 22.681], [2.79, 0.692, 20.671], [6.203, 1.169, 17.871], [8.141, 4.506, 18.748], [5.721, 8.493, 10.623], [8.154, 3.34, 14.473], [3.586, 0.49, 16.893], [2.107, 1.756, 11.975], [8.335, 1.088, 14.141], [10.48, 9.925, 14.965], [5.132, 9.848, 17.834], [2.98, 9.012, 14.882], [5.076, 5.893, 14.091], [10.285, 4.883, 10.942], [3.487, 6.522, 11.486], [1.628, 8.268, 16.597], [1.399, 2.528, 18.939]]}, "structure_after_r2SCAN": {"cell_angstrom": [10.5, 10.5, 28.0], "elements": "O O Si O O Si O O O O Si Si O Si O O Si Si Si O Si O O O Si Si O O O O Si Si O O O O Si O O O O O Si O Si Si O Si O O O O Si O O O O O O O O Si O Si Si Si O O Si O O O O O Hf O O O O O O Hf Hf Hf Hf O Hf Hf O O O O O O O Hf O Hf O O O O O O Hf O Hf Hf O O Hf O Hf O O O O O Hf Hf Hf O O Hf O O O Hf O O O Hf Hf O O Hf O O O O Hf Hf O O O Li Li Th O Li O O Li Th Li O Li O O", "tags": "100111001101111001110010100101000110100000010100001100010110011111110101211221212111122111112222212112211222112221221111111122221112212212112222111111111111111", "positions_angstrom": [[10.323, 7.173, 9.796], [4.109, 6.675, 7.446], [1.584, 4.051, 7.969], [9.655, 9.51, 11.863], [9.502, 6.641, 12.316], [1.606, 4.171, 11.084], [2.352, 7.379, 5.692], [8.678, 5.124, 7.586], [4.833, 1.988, 9.908], [8.754, 3.35, 9.636], [1.629, 8.667, 6.413], [9.497, 6.135, 10.802], [2.838, 10.047, 12.622], [0.772, 8.446, 9.423], [5.111, 2.02, 12.493], [1.655, 8.47, 8.039], [7.398, 9.168, 8.502], [2.843, 9.796, 11.059], [9.279, 10.29, 10.525], [5.451, 6.665, 11.193], [3.836, 0.393, 6.271], [2.869, 3.189, 7.501], [1.323, 7.745, 13.454], [0.127, 3.354, 7.805], [1.82, 6.188, 13.634], [7.943, 5.652, 6.222], [7.91, 9.407, 5.402], [10.39, 9.813, 9.422], [6.96, 10.434, 7.582], [3.786, 2.308, 14.781], [5.672, 6.67, 7.865], [6.789, 10.482, 5.961], [5.194, 10.15, 5.721], [2.49, 0.71, 10.233], [5.904, 4.06, 13.872], [5.534, 3.272, 6.627], [9.474, 0.469, 14.949], [0.074, 8.82, 5.925], [6.182, 8.06, 8.561], [6.534, 6.389, 6.534], [7.602, 4.289, 5.35], [2.514, 9.981, 6.019], [3.943, 3.288, 6.271], [4.355, 9.782, 10.272], [9.007, 8.393, 6.128], [5.148, 2.635, 14.011], [3.984, 0.674, 7.876], [2.973, 6.073, 6.44], [8.116, 2.613, 7.252], [3.692, 1.853, 5.517], [0.771, 2.772, 11.43], [1.949, 4.418, 9.51], [9.042, 3.619, 8.1], [3.614, 4.779, 5.617], [7.008, 1.477, 5.316], [7.924, 5.92, 10.415], [8.846, 6.849, 5.575], [1.87, 5.418, 12.169], [8.788, 3.39, 12.36], [8.65, 8.45, 7.726], [5.913, 5.393, 8.834], [3.968, 0.724, 9.467], [9.298, 1.334, 10.806], [9.606, 2.973, 11.018], [4.746, 2.965, 11.21], [6.322, 5.542, 10.43], [1.945, 8.538, 10.58], [5.876, 4.096, 11.027], [7.038, 2.917, 6.086], [7.808, 9.666, 9.979], [1.665, 5.462, 7.191], [3.207, 3.454, 11.47], [0.398, 5.642, 22.397], [0.832, 5.587, 14.762], [2.676, 3.941, 18.266], [8.038, 7.383, 20.388], [5.318, 0.388, 20.583], [6.229, 6.355, 15.36], [8.082, 2.131, 22.343], [3.891, 9.221, 18.826], [0.393, 2.142, 22.402], [4.704, 1.843, 16.627], [2.737, 7.549, 18.225], [0.12, 5.526, 16.683], [9.85, 8.292, 13.302], [0.391, 9.145, 22.403], [6.79, 3.883, 21.97], [8.16, 7.195, 18.306], [9.467, 7.322, 16.681], [3.896, 2.072, 18.582], [6.919, 8.692, 17.376], [0.893, 0.473, 17.007], [8.038, 3.88, 20.385], [8.082, 9.128, 22.348], [5.317, 3.888, 20.58], [1.54, 7.393, 21.974], [0.068, 0.39, 20.586], [2.441, 0.379, 18.369], [2.788, 7.399, 20.387], [9.413, 5.674, 18.706], [10.178, 1.927, 15.177], [8.038, 0.38, 20.39], [5.317, 7.391, 20.582], [6.8, 5.755, 18.058], [5.174, 5.747, 17.001], [0.066, 7.392, 20.587], [4.202, 2.138, 20.869], [6.789, 7.383, 21.973], [9.026, 1.948, 18.541], [1.568, 5.827, 18.079], [1.538, 0.393, 21.977], [8.087, 5.627, 22.343], [9.453, 2.137, 20.872], [5.178, 9.136, 14.528], [5.641, 2.136, 22.397], [2.834, 9.144, 22.348], [3.403, 6.513, 13.929], [8.878, 0.03, 16.451], [6.655, 8.252, 15.4], [0.065, 9.109, 17.034], [0.03, 2.331, 17.177], [4.306, 3.932, 16.884], [1.33, 3.791, 16.747], [7.899, 0.272, 18.243], [2.789, 3.891, 20.384], [2.839, 5.643, 22.338], [2.836, 2.146, 22.346], [9.455, 5.637, 20.871], [8.168, 8.358, 14.262], [9.216, 4.028, 16.455], [3.974, 5.72, 18.738], [9.451, 9.14, 20.874], [6.787, 0.383, 21.974], [9.17, 9.115, 18.705], [5.645, 5.636, 22.394], [4.206, 5.64, 20.866], [4.192, 7.504, 16.75], [0.067, 3.888, 20.586], [6.213, 1.982, 15.139], [1.344, 9.074, 18.616], [1.543, 3.89, 21.972], [4.201, 9.14, 20.873], [5.64, 9.136, 22.401], [2.788, 0.397, 20.391], [6.187, 0.869, 17.616], [8.128, 4.217, 18.454], [5.73, 8.449, 10.682], [8.158, 3.147, 14.371], [3.574, 0.168, 16.613], [2.224, 1.709, 12.13], [8.344, 0.898, 13.924], [10.535, 9.733, 14.763], [5.141, 9.55, 17.571], [3.056, 8.915, 14.744], [5.257, 5.788, 13.825], [10.348, 4.743, 10.774], [3.702, 6.276, 11.772], [1.658, 8.025, 16.376], [1.42, 2.247, 18.686]]}, "run_times": ["melt and quench of 2 cells with the learned potential PET-MAD, 64 runs (159 atoms): 2,558 to 6,768 s each on 4 vCPUs (AMD EPYC, Intel Xeon).", "r²SCAN relaxation, 128 runs (159 atoms): 116 to 1,027 s each on 16 vCPUs (AMD EPYC, Intel Xeon).", "HSE06 single point, 4 runs (159 atoms): 545 to 753 s each on 16 vCPUs (Intel Xeon)."]}